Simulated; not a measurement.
{"film": "amorphous In–Ga oxide (In:Ga = 2:1)", "defect": "one added H", "method": "Plane-wave PAW DFT in VASP 6.6.1, with the potentials In_d, Ga_d_GW, Zn, O and H, at 450 eV, in a periodic amorphous cell of about 72 metal atoms, made self-consistent at the one k-point (¼, ¼, ¼). Each run begins with a rough one in PBEsol, which in a charged cell gives a BRMIX warning, as it starts from neutral atoms. Every run is a single point at a structure that r²SCAN relaxed in our DFT code, in a cell that a learned potential had quenched. A defect's structure is a minimum from a search about one site. It needn't be the lowest there, nor its charge the stable one. The cell has one defect for about 100 O, and a uniform background cancels any charge. Its O are matched to the perfect film's by the least movement, which also names any vacant site, and a distance from the defect is from the nearest of that site and its H. The O K edge is the absorption of X-rays by one O's 1s electron, in the dipole approximation, as the mean of three polarisations. The cell is made self-consistent, without spin, with a whole 1s electron or half of one taken from that O and from the cell, in the meta-GGA r²SCAN or LAK. With that density held, the empty levels are found at four special k-points. A line's energy is its level, plus the cost in total energy of the whole hole in the same functional, plus one constant for each method, which puts crystalline ZnO's highest peak at 537.6 eV, the median of seven published spectra, which span 1.1 eV. Lines are Gaussians, 1 eV wide at half height, and there are no vibrations or excitations of a second electron. Everything is for 528 to 548 eV. The edge is where the cross-section first reaches 0.25 Mb, the mean energy is weighted by it, and a peak is a maximum that stands out by 3% of the highest. An initial-state shift is the depth of r²SCAN's 1s level with no hole, less the mean in the perfect cell. For that, the levels of the half of the atoms that lie furthest from the defect are aligned with the perfect cell's. The O is the hydroxyl's, or at a vacancy the one within 4 Å whose level the vacancy changes most, up or down. It's compared with the O at the same site of the perfect film. A film's spectrum would be the mean over all its O. The initial-state shifts aren't corrected for the charged defect's periodic images or background. In, Ga and Zn count as bonded to O within 2.65, 2.35 and 2.5 Å, and to H within 2.45, 2.2 and 2.25, and H to O within 1.3.", "film's_making": "The film is modelled by 8 cubic, periodic and stoichiometric cells of 180 atoms, with no surface and no hydrogen of their own. A learned potential cooled each from a melt, at 10 K/ps from 1,900 to 700 K, at no pressure. r²SCAN relaxed the cells to zero pressure, though a cube keeps a shear stress of about 1 GPa, and aged them: it put a vacancy (neutral, and +2) or a proton at each O, or a hydride beside each metal atom, relaxed, undid that and relaxed again, and kept any form that was over 0.04 eV lower with no O–O or metal–metal bond. A wider search can still find lower ones. A sputtered or ALD film isn't made so, and its structure may differ.", "known_errors": "At three sites in r²SCAN with a whole hole, a 3×3×3 mesh in place of the four k-points changed the cross-section by 1% on average, and moved the edge and peaks by at most 0.1 eV, though a faint peak can come or go. No larger cell was tried, and no second code has repeated a spectrum.", "lab_check": "Six measured peaks of crystalline β-Ga₂O₃, In₂O₃ and Mg(OH)₂ were compared with our nearest ones. On the scale that we had fixed beforehand, from the highest peaks of ZnO and MgO, r²SCAN's with a whole hole were 1.0 eV off on average, or 30% of the peaks' spacing, which misses our bar of 15%. That matched different peaks of MgO, so after seeing the spectra we set the scale here on ZnO alone. On it the miss is 0.5 eV (15%) with a whole hole in either functional, which is no fresh test. Half a hole does as well on the oxides, but gives no separate first peak in the hydroxide. The heights weren't checked, and we found no measured spectrum of a film like these or of a defect.", "series": "O K edges: added H atoms in amorphous In–Ga oxide (In:Ga = 2:1)", "cell": {"name": "cell 4, site 168", "atoms_with_no_defect": "In48 Ga24 O108", "side_Å": 13.19, "film's_density_g/cm³": 6.44}, "charge": "+1", "hydrogen_is": "a hydroxyl", "atoms_within_4_Å_of_the_defect_or_described_below,_by_their_numbers_in_this_cell,_xyz_in_Å": "H 180: 0.00 0.00 0.00; O 146: 0.15 -0.60 -0.81; O 171: -0.57 0.81 1.12; Ga 61: 0.52 0.81 -2.20; Ga 48: 1.22 -2.08 -0.03; Ga 69: -1.71 -0.69 1.58; O 177: -0.45 -2.22 1.09; O 110: 2.52 -0.81 0.47; O 101: 1.96 1.54 -1.08; In 34: -1.92 -1.43 -1.41; O 125: -0.56 2.38 -1.61; O 168: -2.90 -0.42 0.13; In 20: -0.62 2.83 0.50; In 23: 0.75 0.88 2.76; O 147: -0.96 -0.31 -3.02; Ga 67: 3.35 0.44 -0.62; O 169: -0.97 -0.57 3.27; O 166: 1.14 2.80 1.96; O 152: 1.65 -0.71 -3.26; O 164: 1.85 -0.95 3.11; O 75: -0.65 -2.99 -2.31; O 116: -2.76 2.76 0.08; O 167: 2.04 -2.90 -1.64", "O": "atom 146", "is": "a hydroxyl's O", "neighbours_(and_how_many_O_each_metal_has)": "Ga at 1.99 Å (5 O), Ga at 2.01 Å (6 O), In at 2.31 Å (6 O); H at 1.022 Å", "from_the_defect_Å": 1.02, "in_the_perfect_film": "Ga at 1.86 Å (5 O), Ga at 1.87 Å (6 O), In at 2.15 Å (6 O)", "moved_from_there_Å": 0.19, "initial-state_shift_in_r²SCAN_eV": 0.76, "of_which_the_change_from_the_perfect_film_eV": 1.32, "absorption_in_the_perfect_film": {"cross-section_in_Mb_at_every_0.5_eV_from_528_eV": {"r²SCAN, whole hole": "0.00 0.00 0.00 0.00 0.00 0.02 0.05 0.11 0.23 0.45 0.74 0.96 0.97 0.83 0.66 0.53 0.44 0.43 0.50 0.56 0.55 0.55 0.60 0.71 0.80 0.84 0.87 0.88 0.86 0.75 0.59 0.50 0.44 0.38 0.37 0.38 0.35 0.28 0.28 0.29 0.28", "r²SCAN, half a hole": "0.00 0.00 0.00 0.01 0.02 0.05 0.09 0.15 0.25 0.41 0.64 0.87 0.92 0.96 0.86 0.61 0.47 0.50 0.56 0.57 0.57 0.60 0.68 0.79 0.89 0.94 0.96 1.00 1.02 0.94 0.82 0.71 0.58 0.51 0.53 0.50 0.39 0.34 0.35 0.34 0.34", "LAK, whole hole": "0.00 0.00 0.00 0.00 0.01 0.02 0.06 0.12 0.24 0.45 0.73 0.93 0.94 0.79 0.64 0.53 0.44 0.42 0.49 0.54 0.54 0.54 0.58 0.66 0.74 0.80 0.84 0.85 0.82 0.72 0.58 0.51 0.44 0.38 0.37 0.38 0.34 0.28 0.28 0.29 0.27"}, "peaks_in_eV_(and_Mb)": {"r²SCAN, whole hole": "533.7 (1.00), 541.4 (0.88)", "r²SCAN, half a hole": "534.5 (0.96), 541.9 (1.02)", "LAK, whole hole": "533.7 (0.96), 541.4 (0.85)"}, "edge_eV": {"r²SCAN, whole hole": 532.06, "r²SCAN, half a hole": 532.0, "LAK, whole hole": 532.04}, "mean_energy_eV": {"r²SCAN, whole hole": 539.1, "r²SCAN, half a hole": 539.43, "LAK, whole hole": 539.1}}, "absorption_with_the_defect": {"cross-section_in_Mb_at_every_0.5_eV_from_528_eV": {"r²SCAN, whole hole": "0.00 0.00 0.00 0.00 0.00 0.00 0.00 0.00 0.01 0.05 0.11 0.24 0.47 0.74 0.84 0.78 0.70 0.62 0.55 0.56 0.66 0.79 0.89 0.89 0.96 1.15 1.21 1.14 1.14 1.00 0.82 0.72 0.60 0.48 0.40 0.36 0.35 0.35 0.35 0.32 0.28", "r²SCAN, half a hole": "0.00 0.00 0.00 0.00 0.00 0.00 0.00 0.01 0.04 0.08 0.14 0.26 0.46 0.68 0.76 0.73 0.82 0.72 0.48 0.39 0.46 0.58 0.63 0.61 0.70 0.98 1.25 1.42 1.56 1.47 1.35 1.16 0.94 0.73 0.56 0.49 0.49 0.51 0.48 0.41 0.35", "LAK, whole hole": "0.00 0.00 0.00 0.00 0.00 0.00 0.00 0.00 0.01 0.04 0.10 0.22 0.43 0.69 0.81 0.79 0.71 0.62 0.55 0.55 0.62 0.77 0.90 0.90 0.93 1.05 1.09 1.04 1.09 1.02 0.84 0.73 0.63 0.51 0.42 0.36 0.35 0.35 0.36 0.33 0.29"}, "peaks_in_eV_(and_Mb)": {"r²SCAN, whole hole": "535.0 (0.84), 540.8 (1.22)", "r²SCAN, half a hole": "536.1 (0.82), 542.0 (1.56)", "LAK, whole hole": "535.1 (0.82), 540.8 (1.09), 542.1 (1.09)"}, "edge_eV": {"r²SCAN, whole hole": 533.53, "r²SCAN, half a hole": 533.47, "LAK, whole hole": 533.59}, "mean_energy_eV": {"r²SCAN, whole hole": 540.15, "r²SCAN, half a hole": 540.77, "LAK, whole hole": 540.21}}, "change_from_the_perfect_film_eV": {"edge": {"r²SCAN, whole hole": 1.48, "r²SCAN, half a hole": 1.47, "LAK, whole hole": 1.56}, "mean energy": {"r²SCAN, whole hole": 1.05, "r²SCAN, half a hole": 1.34, "LAK, whole hole": 1.1}}, "run_times": ["r²SCAN ground state, with core levels and field gradients, in VASP, 2 runs (180 to 181 atoms): 723 to 1,107 s each on 16 vCPUs (AMD EPYC).", "r²SCAN single point with a core hole, and its absorption at that density, in VASP, 2 runs (180 to 181 atoms): 2,384 to 2,638 s each on 16 vCPUs (Intel Xeon).", "r²SCAN single point with half a core hole, and its absorption at that density, in VASP, 2 runs (180 to 181 atoms): 3,022 to 3,389 s each on 16 vCPUs (AMD EPYC, Intel Xeon).", "LAK single point with a core hole, and its absorption at that density, in VASP, 2 runs (180 to 181 atoms): 2,769 to 2,800 s each on 16 vCPUs (AMD EPYC).", "LAK ground state, with core levels and field gradients, in VASP, 2 runs (180 to 181 atoms): 707 to 887 s each on 16 vCPUs (Intel Xeon)."]}